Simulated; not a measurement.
{"formula": "Ba2GaAmSe5", "space_group": "P-1", "property": "plasma frequency and Fermi velocity", "method": {"name": "r²SCAN+rVV10", "program": "The DFT code and BoltzTraP2 26.3.1", "known_error": "In our tests on 28 metals, its plasma frequencies missed the measured ones by 13% in the median and were mostly too high, most of all in the magnets Fe and FeSn, at 1.7 and 2.6 times the measured."}, "notes": ["BoltzTraP2 interpolated the bands from 586 irreducible k-points. The sums over the Fermi surface are at 300 K, without spin–orbit coupling. The plasma frequency is Drude's, unscreened. All electrons are taken to have one mean free path λ, which isn't calculated. Correlations that make electrons heavier are left out.", "In reality an actinide's 5f bands are much changed by spin–orbit coupling and by correlation, which are left out, so these figures are only a rough guide wherever those bands reach the Fermi level.", "These are the figures of the magnetic order that is given, and can change much with that order.", "The remaining notes are on the crystal's structure and ground state.", "Nearly all the compounds of Am from which the hull is built are copies of like elements' compounds, so a missing competing phase is likelier than usual.", "A partly filled 5f shell has several states in r²SCAN, and a calculation can end in one that is up to 0.1 eV per atom above the lowest, with another gap and another ranking of the magnetic orders. In our tests against measurement, r²SCAN bound trivalent americium too weakly, by about 0.8 eV for each Am atom, and tetravalent by 0.4. So it can make americium divalent where it really isn't.", "The ground state's moments on americium are the spins alone, without the orbital moments that spin–orbit coupling brings. In trivalent americium, the usual kind, the orbital moment cancels the spin, so americium may really have no moment.", "r²SCAN puts the filled 5f levels of americium too high and the empty ones too low, which can close a gap, and then makes its magnetic order unreliable.", "r²SCAN+rVV10 can give a metal moments that are too large, or that the real one lacks, and can choose the wrong order."], "caution": "Some of these results are doubtful; see the notes after them.", "values": {"plasma_frequency_eV": 0.41, "rms_fermi_velocity_1e5_m_per_s": 1.0, "resistivity_times_mean_free_path_1e-16_ohm_m2": 342, "lowest_plasma_frequency_eV": 0.29, "highest_plasma_frequency_eV": 0.49, "resistivity_times_mean_free_path_along_best_axis_1e-16_ohm_m2": 244, "resistivity_times_mean_free_path_along_worst_axis_1e-16_ohm_m2": 526, "spin_polarisation_of_current_percent": 100}, "structure": {"cell": {"a": 7.225, "b": 8.828, "c": 9.476, "alpha": 103.77, "beta": 102.2, "gamma": 107.85}, "sites": [["Ba", "2i", 0.1321, 0.4765, 0.2928], ["Ba", "2i", 0.1588, 0.9912, 0.2935], ["Ga", "2i", 0.3023, 0.3693, 0.6851], ["Am", "2i", 0.4988, 0.2358, 0.9975], ["Se", "2i", 0.0154, 0.7615, 0.5076], ["Se", "2i", 0.199, 0.9089, 0.9404], ["Se", "2i", 0.2034, 0.405, 0.9231], ["Se", "2i", 0.4754, 0.6475, 0.6809], ["Se", "2i", 0.4852, 0.1832, 0.6778]], "relaxed_in": "r²SCAN+rVV10", "starting_structure": "a guess, made by putting other elements into another crystal's structure, with its cell estimated from like compounds, by learned potentials and a fit to DFT's volumes"}, "ground_state": {"method": "r²SCAN+rVV10", "program": "dft", "energy_above_hull_meV_per_atom": 8, "magnetic_order": "ferromagnetic", "kind_of_order_is_decided_in_this_method": false}, "notes_on_the_results": {"notes": ["The plasma frequency is 0.49 eV at 7° from b, 0.42 at 10° from the normal to the ab plane and 0.29 at 11° from the normal to the bc plane, with a root mean square of 0.41.", "The resistivity times λ is 244 × 10⁻¹⁶ Ω m² at 3° from b, 360 at 10° from c and 526 normal to the bc plane, with a harmonic mean of 342.", "The mean plasma frequency is 0.41 eV for the majority spin and 0.00 eV for the minority spin, which add in squares. In these sums the two spins have 0.19 and 0.00 states per eV and atom. With one relaxation time, the current's spin polarisation is 100%, in favour of the majority spin.", "In this method it has few carriers, whose number rests on a slight overlap of the bands, so these figures are only rough.", "The remaining notes are on the crystal's structure and ground state.", "The magnetic order is undecided, since the lowest states are too close to rank with confidence.", "Spin–orbit coupling takes the ground state's density of states at the Fermi level from 0.21 to 0.26 per eV per atom."]}, "run_times": {"this_property": ["r²SCAN+rVV10 single point with band energies, 6 runs (18 atoms, 288 k-points, spin-polarised): from 12 min to 18 min (both of those: bands at 320 k-points) on 16 vCPUs (Intel Xeon), summing to 84 min.", "BoltzTraP2, band interpolation and Boltzmann transport, 3 runs (18 atoms): from 2 s (5 bands, 74 irreducible k-points) to 4 s (6 bands, 586 irreducible k-points) on 4 vCPUs (AMD EPYC), summing to 9 s.", "Together these used 22 vCPU-hours."]}}